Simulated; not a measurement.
{"title": "Oxidant's insertion, on hydroxylated wurtzite ZnO(0001), with 5.6 bridging OH per nm²: first ZnEt₂ binds at O–H and loses Et as C₂H₆; and in this step H₂O₂ puts one oxygen into the grafted atom's bond to Et", "sort": "oxidant's insertion", "process": "Steps of this sort occur in a co-reactant's half-cycle of atomic layer deposition. These molecules and this surface are one of many combinations that were calculated for comparison, and need not be a working process.", "equation": "O–ZnEt* + H₂O₂ → O–Zn(OEt)* + H₂O", "notation": "A star marks what is bound to the surface. The atoms before a grafted atom count the surface's hydrogens that its ligands have taken, and it may be bonded to more. Et is ethyl.", "surface": "hydroxylated wurtzite ZnO(0001), with 5.6 bridging OH per nm², carrying the product of O–H* + ZnEt₂ → O–ZnEt* + C₂H₆. Its Zn atom is bonded to one O and one OH of the face's own", "molecules": ["ZnEt₂, diethylzinc (DEZ)", "H₂O₂, hydrogen peroxide"], "series": [{"series": "on several surfaces: first ZnEt₂ binds at X–H and loses Et as C₂H₆; and in this step H₂O₂ puts one oxygen into the grafted atom's bond to Et", "what_changes": "the surface", "here": "hydroxylated wurtzite ZnO(0001), with 5.6 bridging OH per nm²"}, {"series": "on hydroxylated wurtzite ZnO(0001), with 5.6 bridging OH per nm²: first ZnEt₂ binds at O–H and loses Et as C₂H₆; and in this step a molecule puts one oxygen into the grafted atom's bond to Et", "what_changes": "the molecule", "here": "H₂O₂"}], "method": {"slab": "The slab was cut from the bulk crystal, with 4 bilayers, of which the lowest 2 are held. It has one OH for every two top Zn, at places that were sought with the learned potential PET-MAD and ranked in r²SCAN+rVV10. Its back has H on half of the O, which fills its bands. The cell has r²SCAN+rVV10's own lattice constants. The slab is undoped, so the field of the crystal's spontaneous polarisation isn't screened by carriers. For this record DFT relaxed all but the 54 held atoms of the slab's 121 (Zn₄₉C₂H₁₆O₅₄), in a periodic cell of 11.17 by 11.17 Å at 120° (1.08 nm²) that is 27.5 Å high.", "dft": "Plane-wave PAW DFT in our DFT code, with a cutoff of 540 eV (around which the plane waves fade out), the Γ point alone, Gaussian smearing of 0.01 eV and a dipole correction. Each gas is one molecule in a box, at the same cutoff. Structures were converged on r²SCAN+rVV10's own forces, to 0.03 eV/Å unless a doubt says otherwise, by our optimiser, in which a learned potential only chooses the next point. Each energy is then a single point with a search for lower electronic states, magnetic ones included. The values in HSE06-D3(BJ), rev-vdW-DF2, RPBE and ωB97M-V are such single points on r²SCAN+rVV10's structures, and not those methods' own minima or saddles. RPBE has no dispersion term, so can put a state that dispersion binds, as it does a large adsorbed molecule, far too high.", "search": "Paths were searched with the potential PET-MAD (PET-MAD-S 1.6, learned from r²SCAN without spin), with D3(BJ) added. From 1 choice of reacting atoms it relaxed 224 poses with the bonds half made, tried to climb from 32 of them to saddles, and drove the bonds from 20 other starts, and found 5 paths, repeats included. A second learned potential made 184 further searches for saddles and relaxed 200 poses of the adsorbed gas. The path that is given began as the second potential's proposal. 5 of the lowest paths were then tried in DFT. The record gives one that runs downhill from the gas if there is one, and otherwise the lowest, preferring those without side reactions. Each saddle has a negative curvature in DFT, and was followed down on both sides. A lower path, or another reaction altogether, may exist. Any barrier between the gas and the path's start wasn't searched for in DFT.", "zero_point_terms": "They are harmonic, from the vibrations of 15 atoms at and around the reacting bonds, with all the others held. Each is for r²SCAN+rVV10's own states, and needn't suit a method whose value is between others.", "warnings": "The optimiser's points go through the program's interface for dynamics, which can warn of a trajectory's energy whenever the search jumps to an unrelated structure. A real change of electronic state at a given structure shows against its single point, and is then listed as a doubt."}, "known_errors": ["This sort of step hasn't been checked against measurements. Where 17 of our saddles' energies from the gas were set against experiments, mostly for small molecules on silicon and metals, r²SCAN+rVV10 was off by 0.38 eV on average (70% of their mean size), and too low in 16. On the same structures the error was 0.30 eV (55%) in rev-vdW-DF2, 0.28 eV (51%) in RPBE.", "In 97 random steps of this kind, searched with one potential, a second search with twice the tries found a path more than 0.1 eV lower, or one with no barrier, in 16, where barriers averaged 0.9 eV. Three slower ones hadn't ended, and neither search can find a mechanism that wasn't among its routes.", "On our structures, mostly of non-metals, VASP's single points repeated 133 of r²SCAN+rVV10's barriers to 0.008 eV on average (1% of their mean size), and 159 reaction energies to 0.012 eV (1%). A finer k-mesh moved such values by under 0.01 eV on average (under 1%), and by 0.17 eV at most.", "Energies are electronic ones, extrapolated to no smearing, with no zero-point, thermal or entropy terms and no spin–orbit coupling. They hold for this slab and coverage, and the slab's size wasn't varied for this case."], "doubts": ["Some of these results are doubtful; see the notes after them."], "reacting_bonds": {"site_and_mechanism": "with the oxygen entering the bond", "bonds_to_form": ["Zn114–O122", "C116–O122", "H124–O123"], "bonds_to_break": ["Zn114–C116", "O122–O123", "O122–H124"]}, "outcome": "One saddle was found on the path.", "values": [{"quantity": "barrier, for a later part of the step, with further reactions", "definition": "The energy of the saddle less that of the path's start. It isn't that of the equation as written, since other bonds have changed too (in the path's start, O106–C116 formed).", "eV": {"r²SCAN+rVV10": 3.45, "HSE06-D3(BJ)": 3.84, "rev-vdW-DF2": 3.15, "RPBE": 3.09}, "agreement": "The slab's 3 methods with dispersion span 0.69 eV, or 20% of r²SCAN+rVV10's value.", "zero_point_term_to_add_eV": {"r²SCAN+rVV10": -0.11}}, {"quantity": "saddle's energy from the gas, for a later part of the step", "definition": "The energy of the saddle less that of the reactants apart. It's negative where the saddle lies below the gas's level.", "eV": {"r²SCAN+rVV10": -2.08, "HSE06-D3(BJ)": -1.63, "rev-vdW-DF2": -1.86, "RPBE": -0.99}, "agreement": "The slab's 3 methods with dispersion agree on the sign, and span 0.45 eV, or 22% of r²SCAN+rVV10's value. RPBE, without dispersion, has the same sign as r²SCAN+rVV10.", "zero_point_term_to_add_eV": {"r²SCAN+rVV10": 0.05}}, {"quantity": "reverse barrier, for a part of the step", "definition": "The energy of the saddle less that of the path's end.", "eV": {"r²SCAN+rVV10": 3.0, "HSE06-D3(BJ)": 3.44, "rev-vdW-DF2": 2.9, "RPBE": 2.97}, "agreement": "The slab's 3 methods with dispersion span 0.54 eV, or 18% of r²SCAN+rVV10's value.", "zero_point_term_to_add_eV": {"r²SCAN+rVV10": -0.11}}, {"quantity": "adsorption energy", "definition": "The energy of the adsorbed complex less that of the reactants apart. It's negative where the gas binds. The value includes a change of the surface's own, in which Zn101–O108 parted. Only places near the reacting sites were searched.", "eV": {"r²SCAN+rVV10": -1.61, "HSE06-D3(BJ)": -1.47, "rev-vdW-DF2": -1.42, "RPBE": -0.64}, "agreement": "The slab's 3 methods with dispersion agree on the sign, and span 0.19 eV, or 12% of r²SCAN+rVV10's value. RPBE, without dispersion, has the same sign as r²SCAN+rVV10.", "zero_point_term_to_add_eV": {"r²SCAN+rVV10": 0.07}}, {"quantity": "reaction energy", "definition": "The energy of the products apart less that of the reactants apart. It's negative where the step releases energy. The surface after was relaxed from this path's end, and may not be in its lowest form.", "eV": {"r²SCAN+rVV10": -3.79, "HSE06-D3(BJ)": -3.82, "rev-vdW-DF2": -3.58, "RPBE": -3.27}, "agreement": "The slab's 3 methods with dispersion agree on the sign, and span 0.24 eV, or 6% of r²SCAN+rVV10's value. RPBE, without dispersion, has the same sign as r²SCAN+rVV10.", "zero_point_term_to_add_eV": {"r²SCAN+rVV10": 0.04}}, {"quantity": "reaction energy before anything leaves", "definition": "The energy of the path's end less that of the reactants apart.", "eV": {"r²SCAN+rVV10": -5.09, "HSE06-D3(BJ)": -5.07, "rev-vdW-DF2": -4.76, "RPBE": -3.96}, "agreement": "The slab's 3 methods with dispersion agree on the sign, and span 0.33 eV, or 6% of r²SCAN+rVV10's value. RPBE, without dispersion, has the same sign as r²SCAN+rVV10.", "zero_point_term_to_add_eV": {"r²SCAN+rVV10": 0.17}}, {"quantity": "desorption energy of what leaves", "definition": "The energy of the products apart less that of the path's end. It includes the surface's relaxation afterwards, and no barrier to it was searched for.", "eV": {"r²SCAN+rVV10": 1.3, "HSE06-D3(BJ)": 1.25, "rev-vdW-DF2": 1.18, "RPBE": 0.69}, "agreement": "The slab's 3 methods with dispersion agree on the sign, and span 0.12 eV, or 9% of r²SCAN+rVV10's value. RPBE, without dispersion, has the same sign as r²SCAN+rVV10.", "zero_point_term_to_add_eV": {"r²SCAN+rVV10": -0.12}}], "notes": ["A separate search over sites and conformers found no product of this equation alone that lies more than 0.05 eV below this path's.", "No rate is given, since the barrier or the vibrations that were calculated don't support one."], "states": {"about": "All of these are r²SCAN+rVV10's, unless a key names another method. An atom's number is its place in the cell, and a bonded neighbour is any atom within about 1.3 times the sum of the covalent radii, which at a saddle can be a mere contact. Energies count from the surface before the step, with any arriving gas far away. An imaginary wavenumber is from DFT's curvature along a direction that the optimiser's model gave, so its size is a lower limit. Stiff vibrations are the harmonic ones above 1300 cm⁻¹, of the atoms around the reacting bonds alone. A slab's gap and edges are those of the whole thin slab at its k-points, surface states and underside included, so they aren't the material's own. Where a molecule has no bound empty level, its LUMO is a state of its box. The dipole is the whole cell's, and is positive where its positive end is on top.", "in_order": [{"state": "the surface before the step", "is": "a minimum", "lengths_Å": {"Zn114–C116": 1.96}, "bonded_neighbours_Å": {"Zn114": "O106 1.87, O105 2.02, C116 1.96", "C116": "H121 1.09, H120 1.10, C115 1.53, Zn114 1.96"}, "bader_charges_e": {"Zn114": 1.01, "C116": -0.27}, "gap_eV": {"r²SCAN+rVV10": 1.57, "HSE06-D3(BJ)": 2.75}, "band_edges_from_the_vacuum_eV": {"r²SCAN+rVV10": {"highest_filled": -4.95, "lowest_empty": -3.38}, "HSE06-D3(BJ)": {"highest_filled": -5.64, "lowest_empty": -2.89}}, "dipole_e_Å": -0.09}, {"state": "the arriving gas", "is": "a molecule of H₂O₂", "lengths_Å": {"H124–O123": 1.88, "O122–O123": 1.45, "O122–H124": 0.97}, "stiff_vibrations_per_cm": [1332, 1444, 3758, 3761], "bonded_neighbours_Å": {"O122": "H124 0.97, O123 1.45", "O123": "H125 0.97, O122 1.45", "H124": "O122 0.97"}, "bader_charges_e": {"O122": -0.57, "O123": -0.57, "H124": 0.57}, "homo_lumo_gap_eV": {"r²SCAN+rVV10": 5.92, "HSE06-D3(BJ)": 7.33}}, {"state": "the adsorbed complex", "is": "a minimum off the path, the lowest that was found with the gas whole, which may lie at another site", "energy_eV": -1.61, "lengths_Å": {"H124–O123": 1.95, "O122–O123": 1.47, "O122–H124": 1.01, "O123–Zn101": 2.07, "H125–O108": 1.46}, "bonded_neighbours_Å": {"Zn101": "O83 1.92, O89 1.94, O87 1.96, O123 2.07", "O108": "H113 0.96, Zn91 1.97", "O122": "H124 1.01, O123 1.47", "O123": "H125 1.06, O122 1.47, Zn101 2.07", "H124": "O122 1.01", "H125": "O123 1.06"}, "bader_charges_e": {"Zn101": 1.3, "O108": -1.25, "O122": -0.65, "O123": -0.68, "H124": 0.62, "H125": 0.64, "sum over the atoms from the gas": -0.06}, "gap_eV": {"r²SCAN+rVV10": 1.57, "HSE06-D3(BJ)": 2.71}, "dipole_e_Å": -0.32, "other_bonds_since_the_reactants": "Zn101–O123 formed, and Zn96–O108 and Zn101–O108 parted"}, {"state": "the path's start", "is": "a minimum", "energy_eV": -5.53, "lengths_Å": {"Zn114–O122": 1.9, "C116–O122": 4.43, "H124–O123": 1.77, "Zn114–C116": 2.91, "O122–O123": 2.69, "O122–H124": 0.99}, "bonded_neighbours_Å": {"Zn114": "O106 1.89, O105 1.89, O122 1.90", "C116": "H120 1.10, H121 1.10, O106 1.42, C115 1.51", "O122": "H124 0.99, Zn114 1.90, Zn94 1.99", "O123": "H125 0.96, Zn91 1.91", "H124": "O122 0.99"}, "bader_charges_e": {"Zn114": 1.27, "C116": 0.58, "O122": -1.26, "O123": -1.26, "H124": 0.62, "sum over the atoms from the gas": -1.33}, "gap_eV": {"r²SCAN+rVV10": 1.65, "HSE06-D3(BJ)": 2.97}, "dipole_e_Å": -0.25, "other_bonds_since_the_reactants": "Zn91–O123, Zn94–O122 and O106–C116 formed, and Zn91–O108, Zn92–O106 and Zn94–O106 parted"}, {"state": "the saddle", "is": "a saddle", "energy_eV": -2.08, "lengths_Å": {"Zn114–O122": 1.99, "C116–O122": 2.36, "H124–O123": 1.76, "Zn114–C116": 3.05, "O122–O123": 2.64, "O122–H124": 0.99}, "angles_deg": {"C116–Zn114–O122": 51, "O123–O122–Zn114": 92, "H124–O122–Zn114": 107, "Zn114–C116–O122": 41, "O123–O122–C116": 152, "H124–O122–C116": 133, "O122–O123–H124": 12, "O122–H124–O123": 146}, "imaginary_wavenumber_per_cm": 406, "bonded_neighbours_Å": {"Zn114": "O106 1.81, O105 1.85, O122 1.99", "C116": "H120 1.08, H121 1.08, C115 1.46", "O122": "H124 0.99, Zn114 1.99, Zn94 1.99", "O123": "H125 0.96, Zn91 1.92", "H124": "O122 0.99"}, "bader_charges_e": {"Zn114": 1.23, "C116": 0.08, "O122": -1.23, "O123": -1.26, "H124": 0.62}, "gap_eV": {"r²SCAN+rVV10": 1.31, "HSE06-D3(BJ)": 2.42}, "dipole_e_Å": -0.05, "other_bonds_since_the_reactants": "Zn91–O123 and Zn94–O122 formed, and Zn91–O108, Zn92–O106, Zn94–O106, Zn95–O103 and Zn96–O104 parted"}, {"state": "the path's end", "is": "a minimum", "energy_eV": -5.09, "lengths_Å": {"Zn114–O122": 2.01, "C116–O122": 1.42, "H124–O123": 0.99, "Zn114–C116": 2.95, "O122–O123": 2.74, "O122–H124": 1.78}, "bonded_neighbours_Å": {"Zn114": "O106 1.80, O105 1.89, O122 2.01", "C116": "H121 1.10, H120 1.10, O122 1.42, C115 1.51", "O122": "C116 1.42, Zn114 2.01, Zn94 2.02", "O123": "H124 0.99, H125 1.01, Zn91 2.01", "H124": "O123 0.99"}, "bader_charges_e": {"Zn114": 1.23, "C116": 0.56, "O122": -1.21, "O123": -1.27, "H124": 0.63}, "gap_eV": {"r²SCAN+rVV10": 1.16, "HSE06-D3(BJ)": 2.34}, "dipole_e_Å": -0.4, "other_bonds_since_the_reactants": "Zn91–O123 and Zn94–O122 formed, and Zn91–O108, Zn92–O106, Zn94–O106, Zn95–O103 and Zn96–O108 parted"}, {"state": "the surface after the step", "is": "a minimum", "lengths_Å": {"Zn114–O122": 1.98, "C116–O122": 1.41, "Zn114–C116": 2.92}, "bonded_neighbours_Å": {"Zn114": "O106 1.81, O105 1.91, O122 1.98", "C116": "H121 1.10, H120 1.10, O122 1.41, C115 1.51", "O122": "C116 1.41, Zn94 1.98, Zn114 1.98"}, "bader_charges_e": {"Zn114": 1.23, "C116": 0.59, "O122": -1.21}, "gap_eV": {"r²SCAN+rVV10": 1.05, "HSE06-D3(BJ)": 2.23}, "band_edges_from_the_vacuum_eV": {"r²SCAN+rVV10": {"highest_filled": -5.0, "lowest_empty": -3.95}, "HSE06-D3(BJ)": {"highest_filled": -5.74, "lowest_empty": -3.5}}, "dipole_e_Å": -0.45, "other_bonds_since_the_reactants": "Zn94–O122 formed, and Zn92–O106, Zn94–O106, Zn95–O103 and Zn96–O108 parted"}, {"state": "the leaving gas", "is": "a molecule of H₂O", "lengths_Å": {"H124–O123": 0.96}, "stiff_vibrations_per_cm": [1642, 3812, 3914], "bonded_neighbours_Å": {"O123": "H125 0.96, H124 0.96", "H124": "O123 0.96"}, "bader_charges_e": {"O123": -1.14, "H124": 0.57}, "homo_lumo_gap_eV": {"r²SCAN+rVV10": 7.22, "HSE06-D3(BJ)": 7.97}}]}, "structures": {"about": "Positions in Å of the reacting groups and the atoms that hold them, with the vacuum along +z. The slab is periodic in its plane, so two bonded atoms may be printed a cell apart. The minima and saddles are r²SCAN+rVV10's.", "the path's start": "Zn91 0.89 1.57 15.55; Zn94 0.94 4.82 15.41; O105 -1.74 3.04 17.38; O106 -1.83 6.39 17.33; Zn114 -0.95 4.74 17.56; C115 -3.54 5.68 18.91; C116 -2.88 6.83 18.19; H120 -2.47 7.54 18.91; H121 -3.63 7.36 17.59; O122 0.94 4.72 17.40; O123 0.88 2.03 17.41; H124 1.14 3.77 17.59; H125 0.75 1.21 17.89", "the saddle": "Zn91 0.88 1.57 15.54; Zn94 0.88 4.81 15.42; O105 -1.84 2.98 17.34; O106 -1.39 6.53 17.37; Zn114 -1.24 4.72 17.50; C115 0.23 6.47 19.81; C116 0.83 6.72 18.51; H120 1.79 6.29 18.29; H121 0.53 7.59 17.95; O122 0.74 4.64 17.40; O123 0.72 1.99 17.41; H124 1.00 3.72 17.66; H125 0.59 1.15 17.85", "the path's end": "Zn91 0.90 1.53 15.36; Zn94 0.88 4.80 15.42; O105 -2.10 3.29 17.32; O106 -1.59 6.62 17.34; Zn114 -1.17 4.90 17.65; C115 1.54 4.87 19.65; C116 1.73 5.12 18.17; H120 2.74 4.79 17.86; H121 1.66 6.19 17.95; O122 0.76 4.40 17.40; O123 0.79 1.66 17.36; H124 0.72 2.63 17.55; H125 -0.11 1.22 17.54"}, "notes_on_the_results": {"doubts": ["At the path's start Zn114–C116 and O122–O123 parted already. No saddle was located for that, and one may lie higher.", "By the path's start, O106–C116 formed too. The equation doesn't show that, and the energies include it.", "By the path's end, Zn95–O103 parted too. The equation doesn't show that, and the energies include it.", "By the surface after the step, Zn96–O108 parted too. The equation doesn't show that, and the energies include it.", "The barrier counts from the path's start, in which a bond has already changed, and which lies 3.92 eV below the whole adsorbed gas."]}, "run_times": ["search for the lowest product with the learned potential PET-MAD and D3(BJ), 2 runs (125 to 129 atoms): 408 to 553 s each on 16 vCPUs (AMD EPYC, Intel Xeon).", "first guesses at the step's saddles with the learned potential PET-MAD and D3(BJ), 2 runs (125 to 129 atoms): 490 to 653 s each on 16 vCPUs (AMD EPYC).", "relaxations with a learned potential, and not DFT, 3 runs (121 to 125 atoms): 67 to 86 s each on one shared H100.", "checks of the proposed structures with the learned potential PET-MAD and D3(BJ), 3 runs (125 to 129 atoms): 33 to 818 s each on 8 vCPUs (AMD EPYC, Intel Xeon).", "r²SCAN+rVV10 relaxation in our DFT code, with the learned potential PET-MAD choosing the steps, 16 runs (114 to 125 atoms): 30 to 334 s each on 16 vCPUs (AMD EPYC, Intel Xeon).", "r²SCAN+rVV10 single point in our DFT code, with a search for lower electronic states, 19 runs (114 to 125 atoms): 41 to 205 s each on 16 vCPUs (AMD EPYC, AMD EPYC 9755, Intel Xeon, Intel Xeon 6975P-C).", "r²SCAN+rVV10 relaxation of a molecule in our DFT code, with the learned potential PET-MAD choosing the steps, 3 runs (3 to 15 atoms): 18 to 30 s each on 8 vCPUs (AMD EPYC).", "r²SCAN+rVV10 single point of a molecule in our DFT code, with a search for lower electronic states, 3 runs (3 to 15 atoms): 17 to 37 s each on 8 vCPUs (AMD EPYC, AMD EPYC 9755).", "search for the step's paths with the learned potential PET-MAD and D3(BJ) (125 atoms): 8,185 s on 16 vCPUs (Intel Xeon).", "searches for saddles and their ends with a learned potential, and not DFT, 3 runs (125 atoms): 25 to 950 s each on one shared H100.", "turning groups about their bonds, with no energies: 2 s on 4 vCPUs (Intel Xeon).", "r²SCAN+rVV10 search for saddles and their ends in our DFT code, with the learned potential PET-MAD choosing the steps, 3 runs (125 atoms): 1,464 to 15,969 s each on 16 vCPUs (AMD EPYC, Intel Xeon).", "rev-vdW-DF2 single point of a molecule in our DFT code, with a search for lower electronic states, 2 runs (3 to 4 atoms): 13 to 15 s each on 8 vCPUs (AMD EPYC).", "RPBE single point of a molecule in our DFT code, with a search for lower electronic states, 2 runs (3 to 4 atoms): 8 s each on 8 vCPUs (AMD EPYC).", "HSE06-D3(BJ) single point of a molecule in our DFT code, with a search for lower electronic states, 2 runs (3 to 4 atoms): 13 to 15 s each on 8 vCPUs (AMD EPYC).", "rev-vdW-DF2 single point in our DFT code, with a search for lower electronic states, 2 runs (121 to 125 atoms): 53 to 160 s each on 16 vCPUs (AMD EPYC, Intel Xeon).", "RPBE single point in our DFT code, with a search for lower electronic states, 2 runs (121 to 125 atoms): 29 to 36 s each on 16 vCPUs (AMD EPYC).", "HSE06-D3(BJ) single point in our DFT code, with a search for lower electronic states (121 atoms): 14 s on one H200.", "rev-vdW-DF2 single points on 4 structures in our DFT code, with a search for lower electronic states (125 atoms): 433 s on 16 vCPUs (Intel Xeon).", "RPBE single points on 4 structures in our DFT code, with a search for lower electronic states (125 atoms): 133 s on 16 vCPUs (AMD EPYC).", "HSE06-D3(BJ) single points on 4 structures in our DFT code, with a search for lower electronic states (125 atoms): 74 s on one H100.", "r²SCAN+rVV10 force constants by finite differences in our DFT code, 6 runs (121 to 125 atoms): 555 to 835 s each on 16 vCPUs (AMD EPYC, Intel Xeon).", "r²SCAN+rVV10 force constants by finite differences in our DFT code, 2 runs (3 to 4 atoms): 44 to 62 s each on 8 vCPUs (AMD EPYC, Intel Xeon).", "HSE06-D3(BJ) single point in our DFT code, with a search for lower electronic states (125 atoms): 14 s on one H100.", "ωB97M-V single point in our DFT code, with a search for lower electronic states (125 atoms): 23 s on one H100."]}